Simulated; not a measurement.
{"formula": "BaSr2MnSe4", "space_group": "Cmcm", "property": "band gap", "method": {"name": "HSE06, without phonons or spin–orbit coupling", "program": "dft", "known_error": "In our tests on eight chalcogenides of divalent manganese, HSE06 missed the measured gap by 0.3 eV on average, and was about 1 eV too narrow in the one oxide."}, "notes": ["Whether the gap is direct is judged in the zone of the magnetic cell, which is twice as large as the crystal's primitive cell and folds its bands.", "Excitations within a partly filled d shell can absorb light far below this gap.", "The remaining notes are on the crystal's structure and ground state.", "r²SCAN+rVV10 can choose the wrong magnetic order, or give one to a crystal that really has none."], "structure": {"cell": {"a": 4.357, "b": 14.578, "c": 15.095}, "sites": [["Ba", "4c", 0, 0.1129, 0.25], ["Sr", "8f", 0, 0.3686, 0.0522], ["Mn", "4c", 0, 0.8424, 0.25], ["Se", "4a", 0, 0, 0], ["Se", "4c", 0, 0.4371, 0.25], ["Se", "8f", 0, 0.2688, 0.6249]], "relaxed_in": "r²SCAN+rVV10", "starting_structure": "a calculated one from the Alexandria database"}, "values": {"band_gap_eV": 2.62, "gap_type": "indirect", "least_direct_gap_eV": 2.77}, "ground_state": {"method": "r²SCAN+rVV10", "program": "dft", "energy_above_hull_meV_per_atom": 39, "band_gap_eV": 2.01, "magnetic_order": "antiferromagnetic"}, "run_times": {"this_property": ["HSE06 single point with band energies (32 atoms, 6 k-points, bands at 7 k-points, spin-polarised): 1.9 min on 32 vCPUs (AMD EPYC)."]}}